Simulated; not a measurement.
{"formula": "YNiGa4", "space_group": "Cmcm", "property": "surface energy and work function", "of": {"face": "(1 0 0)", "termination": "YNiGa4, with YNiGa4 at 2.03 Å beneath it as cut"}, "method": {"name": "r²SCAN on a slab", "program": "dft", "known_error": "In our r²SCAN tests, work functions were 0.2 eV too low on average and up to 0.7 (37 faces of 16 crystals), and five elements' mean surface energies within 21% of measurement; compounds' are untested."}, "notes": ["The slab has no spin, so any moment that Ni would take up at the face is left out.", "The surface stress is rough: in our test on one face of a metal, it went from 0.8 to 1.9 N/m with the mesh and the thickness.", "The cut breaks 20.1 Ga–Ga (2.83 to 2.97 Å), 16.1 Y–Ga (3.02 to 3.17 Å), 8.1 Ni–Ga (2.47 Å) and 4.0 Y–Ni (3.13 Å) bonds per nm², for the two new faces together.", "The slab is bare and stoichiometric. A learned potential (PET-OMat) chose its cut and starting positions, from which r²SCAN relaxed it. A reconstruction may have been missed, and no other thickness was tried."], "values": {"surface_energy_J_per_m2": 1.2, "work_function_eV": 4.21, "tensile_surface_stress_averaged_over_directions_N_per_m": 2.5, "outer_atoms_move_out_from_slab_middle_A": {"Ni": -0.09, "Ga": {"least": -0.08, "greatest": 0.15}, "Y": -0.02}}, "structure": {"cell": {"a": 4.06, "b": 15.184, "c": 6.543}, "sites": [["Y", "4c", 0, 0.3815, 0.25], ["Ni", "4c", 0, 0.7242, 0.25], ["Ga", "4a", 0, 0, 0], ["Ga", "4c", 0, 0.5717, 0.25], ["Ga", "8f", 0, 0.1865, 0.0524]], "relaxed_in": "r²SCAN", "starting_structure": "a calculated one from the Materials Project", "slab": {"atoms": 72, "thickness_A": 12.2, "surface_cell": {"a": 6.54, "b": 15.18, "gamma": 90.0}}}, "ground_state": {"method": "r²SCAN", "program": "dft", "energy_above_hull_meV_per_atom": 8, "magnetic_order": "none"}, "run_times": {"this_property": ["The learned potential PET-OMat, first guess at the structure, which DFT may not use (12 atoms): 7 s on 4 vCPUs (AMD EPYC).", "The learned potential PET-OMat, screening and relaxations of candidate slabs, 3 runs (at most 112 atoms): from 43 s (1 face) to 4.2 min (14 faces) on 16 vCPUs (AMD EPYC), summing to 6.3 min.", "r²SCAN relaxation in a fixed cell, 3 runs (cell with vacuum, 5 steps): from 84 s (48 atoms, 30 k-points) to 2.0 min (72 atoms, 18 k-points) on 16 vCPUs (AMD EPYC), summing to 5.2 min.", "r²SCAN single point, 5 runs: from 50 s (24 atoms, 567 k-points) to 2.1 min (60 atoms, 42 k-points, cell with vacuum) on 16 vCPUs (AMD EPYC), summing to 6.3 min.", "r²SCAN single point (72 atoms, 36 k-points, cell with vacuum): 5 s on one H100 GPU.", "r²SCAN relaxation in a fixed cell (24 atoms, 54 k-points, cell with vacuum, 5 steps): 38 s on 16 vCPUs (AMD EPYC).", "r²SCAN single point, 2 runs: 27 s (12 atoms, 1,134 k-points) and 40 s (24 atoms, 126 k-points, cell with vacuum) on 16 vCPUs (AMD EPYC).", "Together these used 5.2 vCPU-hours and 5 s of an H100.", "These runs were for 4 cuts of its faces together."]}}